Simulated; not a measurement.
{"formula": "RuSbP", "space_group": "Pmn2_1", "property": "Seebeck coefficient against doping and temperature", "of": {"carriers": "electrons"}, "method": {"name": "Boltzmann equation at a constant relaxation time, on HSE06's bands with spin–orbit coupling, as our own script fitted them to its levels and r²SCAN's", "program": "The DFT code and BoltzTraP2 26.3.1", "known_error": "In our tests on 16 doped crystals with gaps under 1 eV in r²SCAN, it missed 66 measured coefficients by 20 μV/K in the median, and nine in ten by under 70."}, "notes": ["BoltzTraP2 interpolated the bands from 493 k-points that symmetry leaves distinct, and misses further points near the edges by about 1 meV.", "The undoped values hang on the gap, and the coefficient above all on the assumption that electrons and holes have the same relaxation time. At 300 K they hold only for a perfect crystal, since a real one's defects can outnumber so few carriers. At 300 K the coefficient can be tens of μV/K off, since the sums count no state over 18 kT from the Fermi level.", "Each mass is that of one parabolic band with as many electrons and the same conductivity or Seebeck coefficient. Those are of the electrons alone, and count the undoped crystal's own among them.", "The values without an axis are for grains of all orientations side by side.", "While one sign of carrier conducts, the coefficient depends on how the relaxation time changes with energy, and not on its length. The second set of values has scattering in proportion to the density of states, which in doped crystals missed measurements by more, nearly always falling short, and sometimes had the wrong sign.", "Doping only moves the Fermi level in the static crystal's bands, which is crude at 10²¹ per cm³. Phonon drag and polarons are left out, and whether the crystal can be so doped or so heated isn't calculated."], "caution": "Some of these results are doubtful; see the notes after them.", "structure": {"cell": {"a": 3.066, "b": 5.561, "c": 6.306}, "sites": [["Ru", "2a", 0, 0.2139, 0], ["Sb", "2a", 0, 0.413, 0.3786], ["P", "2a", 0, 0.063, 0.6466]], "relaxed_in": "r²SCAN", "starting_structure": "a calculated one from the Open Quantum Materials Database"}, "values": {"net_doping_per_cm3": [1e+18, 1e+19, 1e+20, 1e+21], "seebeck_coefficient_microvolt_per_K": {"300 K": [-479, -288, -134, -39], "600 K": [-537, -401, -217, -78], "900 K": [-76, -368, -272, -116]}, "seebeck_coefficient_with_scattering_by_density_of_states_microvolt_per_K": {"300 K": [-389, -200, -74, -20], "600 K": [-468, -315, -147, -38], "900 K": [-132, -318, -198, -56]}, "seebeck_coefficient_by_axis_microvolt_per_K": {"a": {"300 K": [-486, -295, -139, -43], "600 K": [-575, -409, -224, -85], "900 K": [-247, -419, -283, -126]}, "b": {"300 K": [-473, -282, -129, -35], "600 K": [-538, -392, -208, -70], "900 K": [-112, -370, -261, -104]}, "c": {"300 K": [-483, -292, -137, -41], "600 K": [-444, -404, -221, -79], "900 K": [199, -248, -273, -113]}}, "conductivity_over_relaxation_time_1e18_per_ohm_m_s": {"300 K": [0.044, 0.44, 4.1, 36], "600 K": [0.044, 0.4, 3.9, 35], "900 K": [0.24, 0.45, 3.7, 34]}, "conductivity_over_relaxation_time_by_axis_1e18_per_ohm_m_s": {"a": {"300 K": [0.05, 0.49, 4.8, 47], "600 K": [0.051, 0.48, 4.8, 47], "900 K": [0.24, 0.54, 4.7, 46]}, "b": {"300 K": [0.064, 0.63, 5.6, 43], "600 K": [0.059, 0.54, 5.2, 41], "900 K": [0.3, 0.57, 4.8, 39]}, "c": {"300 K": [0.019, 0.19, 1.8, 17], "600 K": [0.021, 0.18, 1.8, 17], "900 K": [0.19, 0.23, 1.7, 16]}}, "undoped_seebeck_coefficient_microvolt_per_K": {"300 K": -6, "600 K": -11, "900 K": -2}, "undoped_seebeck_coefficient_with_scattering_by_density_of_states_microvolt_per_K": {"300 K": -266, "600 K": -91, "900 K": -76}, "undoped_seebeck_coefficient_by_axis_microvolt_per_K": {"a": {"300 K": -455, "600 K": -273, "900 K": -185}, "b": {"300 K": -120, "600 K": -78, "900 K": -42}, "c": {"300 K": 608, "600 K": 350, "900 K": 261}}, "undoped_conductivity_over_relaxation_time_1e18_per_ohm_m_s": {"300 K": 1.5e-05, "600 K": 0.017, "900 K": 0.24}, "undoped_conductivity_over_relaxation_time_by_axis_1e18_per_ohm_m_s": {"a": {"300 K": 1.2e-05, "600 K": 0.015, "900 K": 0.23}, "b": {"300 K": 1.9e-05, "600 K": 0.021, "900 K": 0.29}, "c": {"300 K": 1.2e-05, "600 K": 0.015, "900 K": 0.2}}, "undoped_carriers_of_each_sign_per_cm3": {"300 K": 170000000000000.0, "600 K": 2.1e+17, "900 K": 3.3e+18}, "fermi_level_above_the_conduction_band_bottom_eV": {"300 K": [-0.07, -0.01, 0.08, 0.3], "600 K": [-0.21, -0.09, 0.04, 0.29], "900 K": [-0.28, -0.19, -0.01, 0.27]}, "conductivity_mass_in_electron_masses": {"300 K": [0.64, 0.65, 0.69, 0.79], "600 K": [0.7, 0.7, 0.72, 0.81], "900 K": [0.74, 0.75, 0.76, 0.84]}, "seebeck_mass_in_electron_masses": {"300 K": [0.89, 0.93, 1.1, 1.3], "600 K": [1.1, 1.1, 1.2, 1.4], "900 K": [1.2, 1.2, 1.3, 1.4]}, "highest_power_factor_over_relaxation_time_1e10_W_per_m_K2_s": {"300 K": 7.6, "600 K": 23, "900 K": 45}, "doping_at_that_power_factor_per_cm3": {"300 K": 2e+20, "600 K": 4e+20, "900 K": 1e+21}, "seebeck_coefficient_at_that_power_factor_microvolt_per_K": {"300 K": -102, "600 K": -122, "900 K": -116}, "gap_of_these_bands_eV": 0.61}, "ground_state": {"method": "r²SCAN", "program": "dft", "energy_above_hull_meV_per_atom": 61, "magnetic_order": "none"}, "notes_on_the_results": {"notes": ["The bands are r²SCAN's, corrected by a fit to HSE06's own levels at 75 k-points. Near the edges the fit misses a point that is left out of it by about 8 meV, on average.", "The bands have a gap of 0.61 eV, against a gap of 0.22 eV in r²SCAN with spin–orbit coupling.", "Within 0.3 eV of their bottom, the conduction bands have minima at a point near k = (0.26, 0, 0) (2 valleys, in one spin–orbit branch) and at a point near k = (0.26, 0, 0) (2 valleys, in one spin–orbit branch, 0.05 eV higher). Here k is in the reciprocal axes of the conventional cell. Valleys with a barrier of under 15 meV between them count as one. Where the coupling parts the spins, a valley that is named for a point may lie beside it.", "The undoped crystal's own electrons and holes change the coefficient by 10 μV/K or more up to 10¹⁸ per cm³ at 600 K and up to 10¹⁹ at 900 K, and the second set's often at heavier doping and lower temperature too. Those values hang on the gap, and on giving electrons and holes the same relaxation time.", "The highest power factor is sought among the dopings of 10¹⁷ to 10²¹ per cm³ that give the coefficient the carriers' own sign, and leave the Fermi level within 0.5 eV of the gap. At 900 K it is still rising at one of those limits.", "The remaining notes are on the crystal's structure and ground state.", "In r²SCAN, a gap as narrow as this crystal's is often half the real one, or less."]}, "run_times": {"this_property": ["r²SCAN+SOC single point with band energies, 6 runs (6 atoms, 168 k-points): from 13 s (bands at 42 k-points) to 30 s (bands at 102 k-points) on 16 vCPUs (Intel Xeon), summing to 2.4 min.", "r²SCAN+SOC single point with band energies, 2 runs (6 atoms, 168 k-points): 38 s (bands at 16 k-points) and 49 s (bands at 9 k-points) on 4 vCPUs (Intel Xeon).", "Gaussian-process model of a hybrid's correction to the bands, 4 runs: 1 to 2 s each on 4 vCPUs (AMD EPYC), summing to 7 s.", "HSE06+SOC single point with band energies, 3 runs (6 atoms, 54 k-points, light settings): from 86 s to 1.7 min (both of those: bands at 18 k-points) on 16 vCPUs (Intel Xeon), summing to 4.7 min.", "BoltzTraP2, band interpolation and Boltzmann transport (6 atoms, 10 bands, 493 irreducible k-points): 9 s on 4 vCPUs (AMD EPYC).", "BoltzTraP2, band interpolation and search for valleys (6 atoms, 10 bands, 493 irreducible k-points): 6 s on 4 vCPUs (AMD EPYC).", "Together these used 2.0 vCPU-hours."]}}